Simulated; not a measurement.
{"material": "bilayer LaTe₃", "family": "van der Waals bilayers", "design": {"layer": "LaTe3"}, "joint": "bilayer LaTe₃", "method": "Two layers in vacuum, at 0 K, with their atoms and lattice relaxed in r²SCAN+rVV10 (PAW, 500 eV, and 700 eV for the lattice). They are also pressed up to 1.2 Å closer and relaxed again, and the lower minimum is kept. Stiffnesses are those between the layers' centres of mass, with each plane of atoms free to move as a whole, and that for shear is the mean of two directions. The parted layers keep the joint's lattice. Where a crystal has two unlike gaps that alternate, only one is calculated. Band gaps are found on a k-mesh, where any spin–orbit shift is r²SCAN's, and any shift to HSE06 is interpolated from a mesh that may be coarser. Energies and forces have no spin–orbit coupling or dipole correction. No other stacking, magnetic order or charge-density wave is sought.", "check_against_measurements": {"summary": "Against the shear modes of few-layer graphene, hBN and 18 stacks of chalcogenides, measured by Raman scattering or pump and probe, the mean shear stiffness was 38% off in a change between two of them, and it met the check's bar only without Bi₂Te₃ (Zhao et al., 2014), which had been set aside beforehand. It was too low in every case, and by 26 to 62% in the tellurides, among them MnBi₂Te₄ (Bartram et al., 2022), the only magnet or ternary, and one crystal's softer direction was threefold off (Froehlicher et al., 2017). Against breathing modes the normal stiffness was too low in 17 of 20 crystals, and most of its error is from Bi₂Te₃ and MnBi₂Te₄, whose measurements others contradict. The gap was 0.15 Å wider on average than 26 bulk crystals' (Crystallography Open Database), or 0.08 Å without the four whose outermost atoms are pnictogens. The work of separation missed its bar, and at 0.19 J/m² off in a change did no better than predicting none.", "properties": {"shear stiffness": {"bar": "met", "least_change_taken_as_resolved": "40%"}, "normal stiffness": {"bar": "missed, with an error in a change of 76% on all 20 crystals, against a bar of 28%, and 104% for predicting no change", "least_change_taken_as_resolved": "80%"}, "gap between the layers": {"bar": "missed, with an error in a change of 0.33 Å, against a bar of 0.15, and 0.64 for predicting no change", "least_change_taken_as_resolved": "0.35 Å"}}, "failed": {"work of separation": "an error in a change of 0.19 J/m², against a bar of 0.10 and 0.19 for predicting no change"}}, "start": "The layers began as they lie in a library's structure of the crystal, which a learned potential had relaxed. Their gap began at 4.24 Å. Once relaxed, they were pressed 1.2 Å closer and relaxed again, which led to the same energy, within 0.002 J/m².", "spins": "The calculation has no spin polarisation.", "k_mesh": [12, 12], "values": {"normal_stiffness_GPa_per_nm": 46.3, "breathing_mode_per_cm": 16.8, "breathing_mode_share_of_rigid_motion": 0.97, "shear_stiffness_GPa_per_nm": 12.3, "shear_modes_per_cm": [8.7, 8.7], "gap_between_outermost_nuclei_angstrom": 3.771, "nearest_atoms": "Te–Te", "nearest_distance_angstrom": 4.37, "work_of_separation_J_per_m2": 0.349, "rigid_pull_angstrom_and_J_per_m2": [[-0.357, 0.0557], [-0.177, 0.0115], [0.003, 0.0], [0.183, 0.0087], [0.363, 0.029], [0.543, 0.0549], [0.723, 0.0828], [0.903, 0.1103], [1.083, 0.1361]], "one_layer_as_it_lies_in_the_joint": {"method": "r²SCAN+rVV10 without spin–orbit coupling", "band_gap_eV": 0}, "bilayer": {"method": "r²SCAN+rVV10 without spin–orbit coupling", "band_gap_eV": 0}}, "structure_before_relaxing": {"lattice_angstrom": [[4.4504, 0.0, 0.0], [0.0, 4.452, 0.0], [0.0, 0.0, 37.8]], "symbols": ["La", "Te", "Te", "La", "Te", "Te", "Te", "Te", "La", "Te", "Te", "La", "Te", "Te", "Te", "Te"], "positions_angstrom": [[2.225, 1.113, 9.876], [2.225, 3.339, 7.297], [2.225, 1.113, 13.25], [0.0, 3.339, 14.201], [0.0, 1.113, 7.303], [0.0, 3.339, 10.827], [0.0, 1.113, 16.78], [2.225, 3.339, 16.774], [0.0, 1.113, 23.599], [0.0, 3.339, 21.02], [0.0, 1.113, 26.973], [2.225, 3.339, 27.924], [2.225, 1.113, 21.026], [2.225, 3.339, 24.55], [2.225, 1.113, 30.503], [0.0, 3.339, 30.497]], "layer": [0, 0, 0, 0, 0, 0, 0, 0, 1, 1, 1, 1, 1, 1, 1, 1]}, "structure": {"lattice_angstrom": [[4.4043, 0.0, 0.0], [0.0, 4.4033, 0.0], [0.0, 0.0, 37.8]], "symbols": ["La", "Te", "Te", "La", "Te", "Te", "Te", "Te", "La", "Te", "Te", "La", "Te", "Te", "Te", "Te"], "positions_angstrom": [[2.202, 1.101, 10.076], [2.202, 3.302, 7.439], [2.202, 1.101, 13.439], [0.0, 3.302, 14.374], [0.0, 1.101, 7.439], [0.0, 3.302, 11.009], [0.0, 1.101, 17.013], [2.202, 3.302, 17.009], [0.0, 1.101, 23.423], [0.0, 3.302, 20.784], [0.0, 1.101, 26.788], [2.202, 3.302, 27.721], [2.202, 1.101, 20.788], [2.202, 3.302, 24.358], [2.202, 1.101, 30.358], [0.0, 3.302, 30.358]], "layer": [0, 0, 0, 0, 0, 0, 0, 0, 1, 1, 1, 1, 1, 1, 1, 1]}, "run_times": ["r²SCAN+rVV10 relaxation of the lattice in the DFT code, 2 runs (16 atoms): 165 to 419 s each on 16 vCPUs (AMD EPYC, Intel Xeon).", "r²SCAN+rVV10 relaxation, 3 runs (8 to 16 atoms): 32 to 37 s each on 16 vCPUs (Intel Xeon).", "r²SCAN+rVV10 single points, 9 runs (16 atoms): 120 to 780 s each on 16 vCPUs (AMD EPYC, Intel Xeon).", "r²SCAN+rVV10 band edges, 2 runs (8 to 16 atoms): 24 to 29 s each on 16 vCPUs (AMD EPYC, Intel Xeon)."]}